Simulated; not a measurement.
{"formula": "RuN2", "space_group": "Pnnm", "property": "surface energy and work function", "of": {"face": "(1 1 0)", "terminations": ["N, with N at 0.19 Å beneath it as cut", "N, with 2 Ru at 0.90 Å beneath it as cut"]}, "method": {"name": "r²SCAN on a slab", "program": "dft", "known_error": "In our r²SCAN tests, work functions were 0.2 eV too low on average and up to 0.7 (37 faces of 16 crystals), and five elements' mean surface energies within 21% of measurement; compounds' are untested."}, "notes": ["The surface stress is rough: in our test on one face of a metal, it went from 0.8 to 1.9 N/m with the mesh and the thickness.", "The cut breaks 17.4 Ru–N (2.06 to 2.10 Å) and 5.8 N–N (1.33 Å) bonds per nm², for the two new faces together.", "The slab's two sides differ, so its energy and stress are their means, and any pair of numbers is in the order of the terminations.", "The slab is bare and stoichiometric. A learned potential (PET-OMat) chose its cut and starting positions, from which r²SCAN relaxed it, with its middle held. A reconstruction may have been missed, and no other thickness was tried."], "values": {"mean_surface_energy_J_per_m2": 1.38, "work_function_eV": [4.99, 4.81], "mean_tensile_surface_stress_averaged_over_directions_N_per_m": -1.0, "outer_atoms_move_out_from_slab_middle_A": [{"N": -0.08}, {"N": -0.36}]}, "structure": {"cell": {"a": 4.065, "b": 4.889, "c": 2.71}, "sites": [["Ru", "2a", 0, 0, 0], ["N", "4g", 0.1218, 0.409, 0]], "relaxed_in": "r²SCAN", "starting_structure": "a calculated one from the Open Quantum Materials Database", "slab": {"atoms": 30, "thickness_A": 15.6, "surface_cell": {"a": 2.71, "b": 6.36, "gamma": 90.0}}}, "ground_state": {"method": "r²SCAN", "program": "dft", "energy_above_hull_meV_per_atom": 270, "magnetic_order": "none"}, "run_times": {"this_property": ["The learned potential PET-OMat, first guess at the structure, which DFT may not use (6 atoms): 10 s on 4 vCPUs (AMD EPYC).", "The learned potential PET-OMat, screening and relaxations of candidate slabs, 3 runs (at most 112 atoms): from 39 s (1 face) to 4.5 min (12 faces) on 16 vCPUs, summing to 6.3 min.", "r²SCAN relaxation in a fixed cell (30 atoms, 64 k-points, cell with vacuum, 8 steps): 59 s on 4 vCPUs (AMD EPYC 9R45).", "r²SCAN relaxation in a fixed cell, 2 runs (cell with vacuum): 56 s (30 atoms, 84 k-points, 8 steps) and 74 s (36 atoms, 63 k-points, 10 steps) on 16 vCPUs (AMD EPYC).", "r²SCAN single point (30 atoms, 144 k-points, cell with vacuum): 3 s on one H100 GPU.", "r²SCAN single point, 2 runs (6 atoms): 30 s (3,780 k-points) and 36 s (4,176 k-points) on 4 vCPUs (Intel Xeon).", "r²SCAN single point, 3 runs: from 14 s (12 atoms, 1,960 k-points) to 77 s (36 atoms, 140 k-points, cell with vacuum) on 16 vCPUs (AMD EPYC), summing to 2.2 min.", "Together these used 3.0 vCPU-hours and 3 s of an H100.", "These runs were for 3 cuts of its faces together."]}}